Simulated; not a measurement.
{"formula": "Sc2Ta3C4", "space_group": "C2/m", "property": "electric field gradients and quadrupole couplings", "method": {"name": "r²SCAN", "program": "dft", "known_error": "In our tests on 74 crystals, 83 quadrupole couplings of various elements lay typically 10% from the measured ones, and within 25% four times in five, though small ones can be far off."}, "notes": ["The gradients are for atoms at rest. Vzz is the tensor's principal value of largest size. A coupling is the size of eQVzz/h, for the isotope's tabulated quadrupole moment Q (Stone, IAEA, INDC(NDS)-0833, 2021). A site's number counts its element's sites in the structure's order.", "Spin–orbit coupling is left out, which can move the gradients at and beside Ta. In our tests it moved some heavy elements' by next to nothing, and Bi's in Bi₂Se₃ by over half."], "structure": {"cell": {"a": 10.519, "b": 3.165, "c": 7.887, "beta": 118.78}, "sites": [["Sc", "4i", 0.3963, 0, 0.6061], ["Ta", "2a", 0, 0, 0], ["Ta", "4i", 0.2105, 0, 0.8159], ["C", "4i", 0.2025, 0, 0.2928], ["C", "4i", 0.396, 0, 0.0951]], "relaxed_in": "r²SCAN", "starting_structure": "a guess, made by putting other elements into another crystal's structure, and relaxing or resizing it with learned potentials"}, "values": {"sites": {"Sc": {"Vzz_1e21_V_per_m2": -2.15, "asymmetry": 0.4, "Vzz_axis": "towards a neighbouring C", "isotope": "45Sc", "quadrupole_coupling_size_MHz": 11.4, "highest_NQR_line_MHz": 2.41}, "Ta1": {"Vzz_1e21_V_per_m2": -7.28, "asymmetry": 0.4, "isotope": "181Ta", "quadrupole_coupling_size_MHz": 558, "highest_NQR_line_MHz": 118}, "Ta2": {"Vzz_1e21_V_per_m2": 20.1, "asymmetry": 0.16, "isotope": "181Ta", "quadrupole_coupling_size_MHz": 1537, "highest_NQR_line_MHz": 328}, "C1": {"Vzz_1e21_V_per_m2": 1.02, "asymmetry": 0.05}, "C2": {"Vzz_1e21_V_per_m2": -0.3, "asymmetry": 0.05}}}, "ground_state": {"method": "r²SCAN", "program": "dft", "energy_above_hull_meV_per_atom": 0, "magnetic_order": "none"}, "notes_on_the_results": {"notes": ["At Ta1, Ta2, C1 and C2, a coarser mesh of k-points may change the gradient by up to a quarter, or by 0.04 × 10²¹ V/m² where it is small."]}, "run_times": {"this_property": ["r²SCAN single point with electric field gradients, 2 runs (9 atoms): 12 s (1,701 k-points) and 30 s (3,888 k-points) on 16 vCPUs (AMD EPYC)."]}}